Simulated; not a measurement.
{"title": "On α-AlF₃(01-12) with one added AlF₃ unit, one Al atom takes 1 SCH₃ in exchange for the surface's halide", "sort": "ligand exchange", "process": "A model of a step in thermal atomic layer etching. Materials and reagents are varied systematically, so this pair needn't be a known or workable etch.", "surface": "α-AlF₃(01-12) with one added AlF₃ unit. The reacting atom is the added Al. It starts with 5 F as neighbours, of which 1 F is terminal.", "notation": "Each energy is that of its equation's right side less the left, so it's negative where energy is released. What isn't in square brackets is a gas.", "series": [{"series": "On fluorides and fluorinated surfaces, a metal atom takes 1 SCH₃ in exchange for the surface's halide", "what_changes": "the surface", "here": "α-AlF₃(01-12) with one added AlF₃ unit"}, {"series": "On surfaces of AlF₃, a metal atom takes 1 SCH₃ in exchange for the surface's halide", "what_changes": "the face or the site", "here": "α-AlF₃(01-12) with one added AlF₃ unit"}, {"series": "On α-AlF₃(01-12) with one added AlF₃ unit, one Al atom takes 1 of an anionic ligand in exchange for the surface's halide", "what_changes": "the ligand", "here": "SCH₃"}, {"series": "On α-AlF₃(01-12) with one added AlF₃ unit, one Al atom takes one SCH₃ after another", "what_changes": "their number", "here": 1}], "method": {"slab": "The slab was cut from the crystal, at r²SCAN+rVV10's lattice, as a stoichiometric and nonpolar one whose ending the learned potential PET-MAD chose. Both its sides were relaxed in r²SCAN+rVV10 before its lowest atoms were held. One formula unit was then put on top, in the lowest place that the potential found, as a model of a rough surface. For this record DFT relaxed all but the 56 held atoms of the slab's 196 (Al₄₉F₁₄₇), in a periodic cell of 13.87 by 13.87 Å at 88° (1.92 nm²) that is 32.5 Å high.", "dft": "Plane-wave PAW DFT in our DFT code, with a cutoff of 570 eV (around which the plane waves fade out), the Γ point alone, Gaussian smearing of 0.02 eV and a dipole correction. Each gas is one molecule in a box, at the same cutoff. Structures were converged on r²SCAN+rVV10's own forces, to 0.03 eV/Å unless a doubt says otherwise, by our optimiser, in which a learned potential only chooses the next point. Each energy is then a single point with a search for lower electronic states, magnetic ones included. The values in HSE06-D3(BJ), rev-vdW-DF2, RPBE and ωB97M-V are such single points on r²SCAN+rVV10's structures, and not those methods' own minima or saddles. RPBE has no dispersion term, so can put a state that dispersion binds, as it does a large adsorbed molecule, far too high.", "search": "Each changed surface was searched with the potential PET-MAD-S 1.6, learned from r²SCAN without spin, with D3(BJ) added, in 144 to 480 relaxations from random starts, short hot dynamics, ligands placed anew and hops of anions. Only forms in which every ligand is whole and bonded to the reacting atom, and no other metal atom has moved by over 1.6 Å, were counted. Those counts include a deeper search, from new starts and with more moves of anions, for the surface without its Al atom and 3 F. The vacancy was also searched without the limit on moves, which gained 0.1 eV at most. Molecules' shapes and spins were searched with the learned potential OrbMol-v2. DFT relaxed the lowest one or few of each, and its own lowest is given. A lower form may exist.", "crystal": "The bulk crystal is AlF₃ in the space group R-3c, relaxed in r²SCAN+rVV10, with a 5×5×5 mesh of k-points."}, "known_errors": ["This sort missed our check against the temperatures at which chlorosilanes and TiCl₄ begin to etch fluoride powders, which tests only an order. Over 17 cases, the energy of an atom's whole removal from one flat face in r²SCAN+rVV10 put 28 of 38 like pairs (74%) in the measured order, where the mark was 75% and chance gives 50%. Those cases rest on seven slabs, and no other ligand or sort of surface was tested.", "A search with twice the effort and another seed led DFT to a form of one of the changed surfaces over 0.1 eV lower in 11 of 46 repeated cases (by up to 1.33 eV). Those repeats were made without any deeper search. On halides, slabs with 1.5 to 2.1 times the atoms changed 12 cases' energies by 0.076 eV on average (2.1% of their mean size), and by at most 0.22. VASP, on the same structures and where it found the same total moments, changed 26 cases' energies by 0.035 eV on average (1.3% of their mean size), and by at most 0.18. A finer k-mesh changed 24 cases' energies by 0.007 eV on average (0.2% of their mean size), and by at most 0.08.", "With two or more ligands on the atom, one search alone can miss a far lower form. ", "Molecules and crystals passed our check of the changes between like cases, against measured or tabulated enthalpies, which include the vibrations that these energies lack. r²SCAN+rVV10's mean errors, with their shares of the enthalpies' mean size, were 0.17 eV (5%) for 19 sublimations of halides, 0.10 eV (9%) for 13 gaseous dimers and adducts, 0.31 eV (33%) for 9 gas reactions that each exchange two to four F for Cl (half of it from InF₃ alone) and 0.33 eV (35%) for 4 reactions that form gaseous acetylacetonates. In the first two groups its values mostly lie above the enthalpies. On r²SCAN+rVV10's structures the four shares were 4, 8, 50 and 52% in HSE06-D3(BJ); 11, 10, 39 and 46% in rev-vdW-DF2; 43, 42, 41 and 53% in RPBE; 4, 5, 35 and 24% in ωB97M-V.", "Energies are electronic ones, extrapolated to no smearing, with no zero-point, thermal or entropy terms and no spin–orbit coupling. They hold for this slab and coverage, and the slab's size wasn't varied for this case.", "These are differences between minima. No barrier was calculated, nor any decomposition of the ligands, and each gas is the one written molecule, though some would condense or form larger ones."], "values": [{"quantity": "energy to take up the last ligand from its acid", "definition": "[the starting surface] + CH₃SH → [the surface with 1 SCH₃ on its Al atom and 1 F fewer] + HF", "eV": {"r²SCAN+rVV10": 0.63, "HSE06-D3(BJ)": 0.44, "rev-vdW-DF2": 0.54, "RPBE": 0.84, "ωB97M-V": 0.6}, "agreement": "The 4 methods with dispersion agree on the sign, and span 0.19 eV, or 30% of r²SCAN+rVV10's value. RPBE, without dispersion, has the same sign as r²SCAN+rVV10."}, {"quantity": "energy for the atom to leave with its ligands", "definition": "[the surface with 1 SCH₃ on its Al atom and 1 F fewer] → [the surface without its Al atom and 3 F] + AlF₂(SCH₃)", "eV": {"r²SCAN+rVV10": 3.6, "HSE06-D3(BJ)": 3.38, "rev-vdW-DF2": 3.01, "RPBE": 1.65, "ωB97M-V": 3.45}, "agreement": "The 4 methods with dispersion agree on the sign, and span 0.59 eV, or 16% of r²SCAN+rVV10's value. RPBE, without dispersion, has the same sign as r²SCAN+rVV10."}, {"quantity": "energy for the atom to leave as its plain halide", "definition": "[the starting surface] → [the surface without its Al atom and 3 F] + AlF₃", "eV": {"r²SCAN+rVV10": 3.51, "HSE06-D3(BJ)": 3.19, "rev-vdW-DF2": 2.85, "RPBE": 1.82, "ωB97M-V": 3.32}, "agreement": "The 4 methods with dispersion agree on the sign, and span 0.66 eV, or 19% of r²SCAN+rVV10's value. RPBE, without dispersion, has the same sign as r²SCAN+rVV10."}, {"quantity": "energy of the whole removal from this site", "definition": "[the starting surface] + CH₃SH → [the surface without its Al atom and 3 F] + AlF₂(SCH₃) + HF", "eV": {"r²SCAN+rVV10": 4.23, "HSE06-D3(BJ)": 3.82, "rev-vdW-DF2": 3.55, "RPBE": 2.49, "ωB97M-V": 4.05}, "agreement": "The 4 methods with dispersion agree on the sign, and span 0.68 eV, or 16% of r²SCAN+rVV10's value. RPBE, without dispersion, has the same sign as r²SCAN+rVV10."}, {"quantity": "energy of the whole removal from the bulk crystal", "definition": "[one Al atom's share of the bulk crystal] + CH₃SH → AlF₂(SCH₃) + HF", "eV": {"r²SCAN+rVV10": 4.15, "HSE06-D3(BJ)": 3.77, "rev-vdW-DF2": 3.53, "RPBE": 2.49, "ωB97M-V": 3.98}, "agreement": "The 4 methods with dispersion agree on the sign, and span 0.62 eV, or 15% of r²SCAN+rVV10's value. RPBE, without dispersion, has the same sign as r²SCAN+rVV10."}], "states": {"about": "All of these are r²SCAN+rVV10's, unless a key names another method. An atom's number is its place in the cell, and a bonded neighbour is any atom within about 1.3 times the sum of the covalent radii. A slab's gap and edges are those of the whole thin slab at its k-points, surface states and underside included, so they aren't the material's own. Where a molecule has no bound empty level, its LUMO is a state of its box. The dipole is the whole cell's, and is positive where its positive end is on top. Numbers differ from state to state. Positions are those of the reacting atom, its ligands and their bonded neighbours, or of the atoms around a vacancy, with the vacuum along +z.", "each": [{"state": "the starting surface", "formula": "Al₄₉F₁₄₇", "bonded_neighbours_Å": {"Al193": "F195 1.63, F181 1.83, F196 1.84, F194 1.84, F183 1.85"}, "bonds_that_tie_it_to_the_surface_Å": {"Al193": [1.83, 1.84, 1.84, 1.85]}, "bader_charges_e": {"Al193": 2.64}, "gap_eV": {"r²SCAN+rVV10": 6.67, "HSE06-D3(BJ)": 8.11}, "band_edges_from_the_vacuum_eV": {"r²SCAN+rVV10": {"highest_filled": -9.94, "lowest_empty": -3.27}, "HSE06-D3(BJ)": {"highest_filled": -11.13, "lowest_empty": -3.02}}, "dipole_e_Å": 0.18, "positions_Å": "F181 3.50 0.83 16.38; F183 1.04 3.36 16.57; Al193 2.30 2.06 16.99; F194 1.07 0.82 16.41; F195 2.34 2.02 18.61; F196 3.59 3.25 16.41"}, {"state": "the surface with 1 SCH₃ on its Al atom and 1 F fewer", "formula": "Al₄₉CH₃SF₁₄₆", "other_starts_relaxed_by_dft_lie_higher_by_eV": [0.0, 0.12, 0.34], "bonded_neighbours_Å": {"Al193": "F194 1.64, F195 1.83, F181 1.88, F183 1.90, S196 2.34"}, "bonds_that_tie_it_to_the_surface_Å": {"Al193": [1.83, 1.88, 1.9]}, "ligands'_bonds_to_metal_atoms_Å": ["SCH₃: S196–Al47 2.36, S196–Al193 2.34"], "rise_from_its_starting_place_Å": 0.16, "bader_charges_e": {"Al193": 2.59, "S196": -0.83, "sum over the ligands": -0.71}, "gap_eV": {"r²SCAN+rVV10": 4.91, "HSE06-D3(BJ)": 5.78}, "band_edges_from_the_vacuum_eV": {"r²SCAN+rVV10": {"highest_filled": -7.92, "lowest_empty": -3.01}, "HSE06-D3(BJ)": {"highest_filled": -8.54, "lowest_empty": -2.76}}, "dipole_e_Å": 0.46, "positions_Å": "Al47 0.44 0.32 14.76; F181 3.64 0.94 16.41; F183 1.15 3.47 16.62; Al193 2.48 2.23 17.15; F194 2.72 2.49 18.75; F195 3.72 3.36 16.40; S196 1.04 0.39 17.05; C197 -0.49 0.92 17.88; H198 -0.97 1.75 17.37; H199 -1.17 0.07 17.91; H200 -0.22 1.21 18.90"}, {"state": "CH₃SH", "formula": "CH₄S", "bonded_neighbours_Å": {"H1": "S2 1.34"}, "bader_charges_e": {"H1": -0.06, "S2": 0.02}}, {"state": "HF", "formula": "HF", "bonded_neighbours_Å": {"H1": "F2 0.92"}, "bader_charges_e": {"H1": 0.72, "F2": -0.72}}, {"state": "the surface without its Al atom and 3 F", "formula": "Al₄₈F₁₄₄", "bonded_neighbours_Å": {"F180": "Al35 1.66", "F192": "Al45 1.66", "Al45": "F192 1.66, F173 1.84, F169 1.84, F182 1.85, F174 1.86, F168 1.90", "Al34": "F150 1.73, F173 1.76, F149 1.76, F148 1.76, F152 1.76", "Al47": "F146 1.73, F65 1.75, F169 1.76, F145 1.76, F175 1.76", "F182": "Al16 1.76, Al45 1.85", "Al16": "F101 1.73, F102 1.75, F100 1.76, F182 1.76, F103 1.76"}, "gap_eV": {"r²SCAN+rVV10": 6.76, "HSE06-D3(BJ)": 8.2}, "dipole_e_Å": 0.0, "positions_Å": "Al16 -2.95 3.88 14.53; Al34 3.98 3.88 14.53; Al45 0.55 3.86 14.92; Al47 0.38 0.41 14.53; F180 3.59 0.81 16.50; F182 -1.21 4.09 14.41; F192 0.24 4.27 16.49"}, {"state": "AlF₂(SCH₃)", "formula": "AlCH₃SF₂", "bonded_neighbours_Å": {"Al1": "F3 1.64, F2 1.64, S4 2.14"}, "bader_charges_e": {"Al1": 2.49, "F2": -0.88, "F3": -0.88, "S4": -0.81}, "homo_lumo_gap_eV": {"r²SCAN+rVV10": 5.18, "HSE06-D3(BJ)": 5.7}, "positions_Å": "Al1 7.18 7.48 7.92; F2 7.87 7.62 6.44; F3 6.06 6.31 8.16; S4 7.73 8.81 9.51; C5 9.02 9.82 8.66; H6 8.69 10.13 7.67; H7 9.95 9.26 8.59; H8 9.17 10.70 9.28"}, {"state": "AlF₃", "formula": "AlF₃", "bonded_neighbours_Å": {"Al1": "F4 1.63, F3 1.63, F2 1.63"}, "bader_charges_e": {"Al1": 2.6, "F4": -0.87}}]}, "run_times": ["r²SCAN+rVV10 relaxation in our DFT code, with the learned potential PET-MAD choosing the steps, 7 runs (192 to 200 atoms): 86 to 230 s each on 16 vCPUs (AMD EPYC, Intel Xeon).", "r²SCAN+rVV10 single point in our DFT code, with a search for lower electronic states, 7 runs (192 to 200 atoms): 101 to 292 s each on 16 vCPUs (AMD EPYC, Intel Xeon).", "search for low forms with the learned potential PET-MAD and D3(BJ), 5 runs (192 to 200 atoms): 2,026 to 7,269 s each on 16 vCPUs (AMD EPYC, Intel Xeon).", "search for low forms with the learned potential PET-MAD and D3(BJ) (196 atoms): 4,768 s on 32 vCPUs (AMD EPYC).", "rev-vdW-DF2 single point in our DFT code, with a search for lower electronic states, 4 runs (192 to 200 atoms): 75 to 101 s each on 16 vCPUs (AMD EPYC).", "RPBE single point in our DFT code, with a search for lower electronic states, 4 runs (192 to 200 atoms): 63 to 93 s each on 16 vCPUs (AMD EPYC, Intel Xeon).", "HSE06-D3(BJ) single point in our DFT code, with a search for lower electronic states (196 atoms): 17 s on one H200.", "ωB97M-V single point in our DFT code, with a search for lower electronic states (196 atoms): 52 s on one H200.", "HSE06-D3(BJ) single point in our DFT code, with a search for lower electronic states, 3 runs (192 to 200 atoms): 418 to 678 s each on 16 vCPUs (AMD EPYC, Intel Xeon).", "a run of our DFT code that needed more memory (200 atoms): 1,338 s on 16 vCPUs (AMD EPYC).", "ωB97M-V single point in our DFT code, with a search for lower electronic states (200 atoms): 65 s on one H100.", "search for a molecule's low forms with the learned potential OrbMol-v2, 4 runs (2 to 8 atoms): 11 to 26 s each on 8 vCPUs (AMD EPYC).", "r²SCAN+rVV10 relaxation of a molecule in our DFT code, with the learned potential OrbMol-v2 choosing the steps, 4 runs (2 to 8 atoms): 12 to 30 s each on 16 vCPUs (AMD EPYC).", "r²SCAN+rVV10 single point of a molecule in our DFT code, with a search for lower electronic states, 4 runs (2 to 8 atoms): 29 to 41 s each on 8 vCPUs (AMD EPYC).", "rev-vdW-DF2 single point of a molecule in our DFT code, with a search for lower electronic states, 4 runs (2 to 8 atoms): 18 to 44 s each on 8 vCPUs (AMD EPYC).", "RPBE single point of a molecule in our DFT code, with a search for lower electronic states, 4 runs (2 to 8 atoms): 9 to 27 s each on 8 vCPUs (AMD EPYC).", "HSE06-D3(BJ) single point of a molecule in our DFT code, with a search for lower electronic states, 4 runs (2 to 8 atoms): 19 to 56 s each on 8 vCPUs (AMD EPYC).", "ωB97M-V single point of a molecule in our DFT code, with a search for lower electronic states, 3 runs (2 to 6 atoms): 63 to 85 s each on 8 vCPUs (AMD EPYC).", "ωB97M-V single point in our DFT code, with a search for lower electronic states, 2 runs (192 atoms): 1,727 to 2,219 s each on 16 vCPUs (AMD EPYC).", "a run of our DFT code that needed more memory (8 atoms): 38 s on 8 vCPUs (AMD EPYC).", "ωB97M-V single point of a molecule in our DFT code, with a search for lower electronic states (8 atoms): 141 s on 16 vCPUs (AMD EPYC).", "r²SCAN+rVV10 single point of the bulk crystal in our DFT code, with a search for lower electronic states (8 atoms): 4 s on 16 vCPUs (AMD EPYC).", "rev-vdW-DF2 single point of the bulk crystal in our DFT code, with a search for lower electronic states (8 atoms): 4 s on 16 vCPUs (AMD EPYC).", "RPBE single point of the bulk crystal in our DFT code, with a search for lower electronic states (8 atoms): 3 s on 16 vCPUs (AMD EPYC).", "HSE06-D3(BJ) single point of the bulk crystal in our DFT code, with a search for lower electronic states (8 atoms): 42 s on 16 vCPUs (AMD EPYC).", "ωB97M-V single point of the bulk crystal in our DFT code, with a search for lower electronic states (8 atoms): 23 s on one H200."]}